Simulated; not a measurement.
{"formula": "PrCu4Al8", "space_group": "I4/mmm", "property": "vacancy", "of": {"defect": "Pr vacancy", "charge": 0}, "method": {"name": "r²SCAN supercell, relaxed in a fixed cell", "program": "our DFT code", "known_error": "In 25 pure metals the vacancy's energy was 0.3 eV from the measured one on average and up to 1.1 eV off; no alloy or metallic compound was checked, and of magnetic compounds only two oxides, whose O vacancies were 0.3 and 0.9 eV too high."}, "notes": ["It is in a supercell of 52 atoms that repeats every 10.2 Å.", "The 4f electrons of Pr are held in the core, so their moments are left out, and their number can't change beside a vacancy.", "In the compound the chemical potential of Pr is at most its element's, and wherever it is lower, the vacancy costs less by as much.", "The remaining notes are on the crystal's structure and ground state.", "Pr is calculated as trivalent, with its 4f electrons held in the core, so their moment and levels are left out. Its PAW file is pslibrary's, regenerated with an added f projector that was set by agreement with VASP."], "caution": "Some of these results are doubtful; see the notes after them.", "structure": {"cell": {"a": 8.807, "c": 5.136}, "sites": [["Pr", "2a", 0, 0, 0], ["Cu", "8f", 0.25, 0.25, 0.25], ["Al", "8i", 0.3495, 0, 0], ["Al", "8j", 0.2774, 0.5, 0]], "relaxed_in": "r²SCAN", "starting_structure": "a calculated one from the Materials Project"}, "values": {"formation_energy_with_its_atom_put_in_its_element_eV": 2.61, "the_same_with_no_atom_moved_eV": 2.94, "element_as": "double hcp Pr (space group P6_3/mmc)", "change_of_net_moment_without_4f_moments_muB": 0.0}, "ground_state": {"method": "r²SCAN", "program": "our DFT code", "energy_above_hull_meV_per_atom": 1, "magnetic_order_without_4f_moments": "none"}, "notes_on_the_results": {"notes": ["The energy with no atom moved is rough, since it adds the gain by relaxing as found on the relaxation's coarser k-points.", "Relaxing moves the nearest atoms: 12 Al by 0.02 to 0.18 Å inwards; 8 Cu by 0.01 Å inwards.", "The final run's finer k-points raised the vacancy's energy by 0.15 eV, which is included. A learned potential (PET-OMat) gave DFT its first guess, and found no other low minimum by pushing the atoms around this vacancy."]}, "run_times": {"this_property": ["The learned potential PET-OMat, relaxations of a supercell with a vacancy (51 atoms, 1 defect position): 33 s on 16 vCPUs (AMD EPYC).", "Our DFT code, r²SCAN relaxation in a fixed cell, 2 runs (3×3×3 k-mesh, 4 steps): 10 s (51 atoms) and 14 s (52 atoms) on 16 vCPUs (AMD EPYC).", "Our DFT code, r²SCAN single point, 5 runs: from 10 s (13 atoms, 768 k-points) to 35 s (51 atoms, 192 k-points) on 16 vCPUs (AMD EPYC), summing to 97 s.", "Our DFT code, r²SCAN single point (13 atoms, 108 k-points): 10 s on 4 vCPUs (AMD EPYC).", "Together these used 42 vCPU-minutes.", "Its runs, timed or not, include those on the perfect crystal, but not any shared ones behind its element's energy."]}}